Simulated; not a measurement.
{"formula": "YbGa2Al2", "space_group": "I4/mmm", "property": "plasma frequency and Fermi velocity", "method": {"name": "r²SCAN", "program": "The DFT code and BoltzTraP2 26.3.1", "known_error": "In our tests on 28 metals, its plasma frequencies missed the measured ones by 13% in the median and were mostly too high, most of all in the magnets Fe and FeSn, at 1.7 and 2.6 times the measured."}, "notes": ["BoltzTraP2 interpolated the bands from 1237 irreducible k-points. The sums over the Fermi surface are at 300 K, without spin–orbit coupling. The plasma frequency is Drude's, unscreened. All electrons are taken to have one mean free path λ, which isn't calculated. Correlations that make electrons heavier are left out.", "The remaining notes are on the crystal's structure and ground state.", "r²SCAN binds trivalent Yb too weakly, by about 0.6 eV for each Yb atom beyond its usual error, and divalent YbCl₂ by 0.4, in our tests against measurement. It also puts Yb's filled 4f levels too high, which narrows the gap of a compound of divalent Yb or closes it."], "values": {"plasma_frequency_eV": 3.91, "rms_fermi_velocity_1e5_m_per_s": 6.13, "resistivity_times_mean_free_path_1e-16_ohm_m2": 21.5, "lowest_plasma_frequency_eV": 3.32, "highest_plasma_frequency_eV": 4.18, "resistivity_times_mean_free_path_along_best_axis_1e-16_ohm_m2": 19.8, "resistivity_times_mean_free_path_along_worst_axis_1e-16_ohm_m2": 25.9}, "structure": {"cell": {"a": 4.179, "c": 10.897}, "sites": [["Yb", "2a", 0, 0, 0], ["Ga", "4e", 0, 0, 0.3884], ["Al", "4d", 0, 0.5, 0.25]], "relaxed_in": "r²SCAN", "starting_structure": "a calculated one from the Materials Project"}, "ground_state": {"method": "r²SCAN", "program": "dft", "energy_above_hull_meV_per_atom": 0, "magnetic_order": "none"}, "notes_on_the_results": {"notes": ["The plasma frequency is 4.18 eV in the ab plane and 3.32 along c, with a root mean square of 3.91. On their own k-mesh, these sums have 0.30 states per eV and atom at the Fermi level.", "The resistivity times λ is 19.8 × 10⁻¹⁶ Ω m² in the ab plane and 25.9 along c, with a harmonic mean of 21.5.", "The remaining notes are on the crystal's structure and ground state.", "Spin–orbit coupling takes the ground state's density of states at the Fermi level from 0.32 to 0.42 per eV per atom."]}, "run_times": {"this_property": ["r²SCAN single point with band energies, 5 runs (5 atoms, 512 k-points): from 11 s to 24 s (both of those: bands at 320 k-points) on 4 vCPUs, summing to 80 s.", "r²SCAN single point with band energies, 2 runs (5 atoms, 512 k-points): 8 s (bands at 525 k-points) and 12 s (bands at 1,237 k-points) on 16 vCPUs (AMD EPYC).", "BoltzTraP2, band interpolation and Boltzmann transport, 4 runs (5 atoms, 6 bands): from 8 s (187 irreducible k-points) to 17 s (1,237 irreducible k-points) on 4 vCPUs (AMD EPYC), summing to 46 s.", "Together these used 14 vCPU-minutes."]}}